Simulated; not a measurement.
{"formula": "Sr(BrO3)2", "space_group": "Cc", "property": "refractive index and optical absorption", "method": {"name": "r²SCAN by independent particles, moved to HSE06's gap, without excitons, local fields, phonons or spin–orbit coupling", "program": "dft", "known_error": "In our tests on 54 crystals with direct gaps over 1.2 eV, it missed the refractive index measured below the gap by 3% on average, while Abbe numbers were about a quarter too high, and absorption near the edge was often only half the measured."}, "notes": ["The onsets share the error of HSE06's gap. In our tests on 19 crystals other than halides to which it gave over 6 eV, HSE06 missed the measured gap, mostly an edge of absorption, by 0.65 eV on average, and was usually too narrow.", "Coordinates of k are in the reciprocal axes of the conventional cell.", "The remaining notes are on the crystal's structure and ground state.", "The gap in r²SCAN is typically 20 to 30% too narrow, by our tests."], "values": {"refractive_index_at_long_wavelengths": 1.78, "electronic_permittivity": 3.16, "refractive_index_at_589_nm": 1.81, "refractive_index_at_589_nm_by_polarisation": {"at 12° from a": 1.76, "along b": 1.81, "at 42° from c": 1.85}, "birefringence_at_long_wavelengths": 0.089, "birefringence_at_589_nm": 0.095, "abbe_number": 40, "onset_of_direct_absorption_at_1_per_μm_eV": 6.11, "onset_above_band_gap_eV": 0.07, "onset_of_direct_absorption_at_10_per_μm_eV": 6.26, "direct_absorption_at_589_nm_per_μm": 0, "efficiency_of_an_ideal_solar_cell_0.5_μm_thick_by_direct_absorption_percent": 0.0}, "structure": {"cell": {"a": 7.591, "b": 11.775, "c": 7.435, "beta": 120.22}, "sites": [["Sr", "4a", 0, 0.1243, 0], ["Br", "4a", 0.0321, 0.4371, 0.9703], ["Br", "4a", 0.0914, 0.1855, 0.5447], ["O", "4a", 0.0297, 0.0815, 0.3709], ["O", "4a", 0.148, 0.1139, 0.7583], ["O", "4a", 0.1669, 0.4684, 0.4272], ["O", "4a", 0.1986, 0.3335, 0.1037], ["O", "4a", 0.3176, 0.2255, 0.5869], ["O", "4a", 0.3896, 0.1243, 0.2404]], "relaxed_in": "r²SCAN", "starting_structure": "a calculated one from the Materials Project"}, "ground_state": {"method": "r²SCAN", "program": "dft", "energy_above_hull_meV_per_atom": 98, "magnetic_order": "none"}, "notes_on_the_results": {"notes": ["Every transition is moved up by 1.15 eV, which makes the least direct gap 6.07 eV, as in HSE06. The band gap in HSE06 is 6.04 eV, and without phonons nothing is absorbed between the two.", "The transition across r²SCAN's least direct gap, at a point near k = (0.43, 0, −0.28), is weak: its Kane energy 2|p|²/m is 0.08 eV, as a mean over polarisations. The first transition at that point whose mean Kane energy is 1 eV or more lies 1.25 eV higher.", "The polarisations' onsets lie close together: their spread, from where one reaches 1 per μm to where all do, is 0.06 eV.", "Up to 13 eV, the mean ε₂, smoothed, has peaks of 3.9 at 6.8 eV, 4.1 at 7.4 eV and 4.2 at 8.9 eV."]}, "run_times": {"this_property": ["HSE06 single point with band energies (18 atoms, 3×3×3 k-mesh, bands at 9 k-points): 29 s on 16 vCPUs (AMD EPYC).", "r²SCAN single point with independent-particle optics, 2 runs (18 atoms, 60 k-points): 38 s (1 k-point for the optics, 47 empty bands) and 7.0 min (70 empty bands) on 4 vCPUs (AMD EPYC).", "Together these used 38 vCPU-minutes."]}}